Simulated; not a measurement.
{"formula": "PbMnPuO5", "space_group": "C2/c", "property": "effective masses", "method": {"name": "r²SCAN+U without spin–orbit coupling or phonons, as the bare bands' conductivity masses, averaged over each edge's carriers at 300 K", "program": "The DFT code and BoltzTraP2 26.3.1"}, "notes": ["A carrier's mass is the harmonic mean over directions.", "The distance to the next band is the least at one k-point, among the states within 0.1 eV of the edge.", "A density-of-states mass is that of one band with both spins which would hold as many carriers.", "The moments are held in their order, which a real crystal may have lost at 300 K. Another order, even of nearly the same energy, can halve or double a heavy mass.", "These masses can depend strongly on the U, and with the same U two codes differed by a quarter in one of our tests. Real carriers in such a crystal may hop as small polarons, which are left out.", "In reality an actinide's 5f bands are much changed by spin–orbit coupling and by correlation, which are left out, so the figures for any edge that is made of them are only a rough guide.", "Coordinates of k are in the reciprocal axes of the conventional cell.", "The remaining notes are on the crystal's structure and ground state.", "A partly filled 5f shell has several states in r²SCAN, and a calculation can end in one that is up to 0.1 eV per atom above the lowest, with another gap and another ranking of the magnetic orders.", "r²SCAN puts the filled 5f levels of plutonium too high and the empty ones too low, so the real gap may be much wider than r²SCAN's, as it was by 1.5 to 2 eV in our tests of three dioxides.", "With spin–orbit coupling a gap in r²SCAN+U is usually too narrow, so it needn't be nearer the real one than the gap without.", "r²SCAN+U can choose the wrong magnetic order, or give one to a crystal that really has none."], "caution": "Some of these results are doubtful; see the notes after them.", "structure": {"cell": {"a": 7.265, "b": 9.734, "c": 8.082, "beta": 116.41}, "sites": [["Pb", "4e", 0, 0.0607, 0.25], ["Mn", "4e", 0, 0.4427, 0.25], ["Pu", "4c", 0.25, 0.25, 0], ["O", "4e", 0, 0.8225, 0.25], ["O", "8f", 0.0529, 0.3073, 0.0909], ["O", "8f", 0.2445, 0.0474, 0.0997]], "relaxed_in": "r²SCAN+U (U = 1.7 eV on Mn)", "starting_structure": "a calculated one from the Alexandria database"}, "values": {"electron_mass_mₑ": 6.3, "electron_masses_by_direction_mₑ": {"along b": 5.6, "at 7° from the normal to the bc plane": 6.4, "at 7° from c": 7.1}, "electron_density_of_states_mass_mₑ": 4.5, "effective_density_of_conduction_states_at_300_K_per_cm3": 2.4e+20, "conduction_bottom_at": "Γ", "distance_to_the_next_conduction_band_of_its_spin_eV": 0.02, "distance_to_the_conduction_bottom_of_the_other_spin_eV": 0.87, "hole_mass_mₑ": 3.8, "hole_masses_by_direction_mₑ": {"at 11° from [10−1]": 2.8, "along b": 3.2, "at 4° from [101]": 8.2}, "hole_density_of_states_mass_mₑ": 4.0, "effective_density_of_valence_states_at_300_K_per_cm3": 2e+20, "valence_top_at": "near k = (0.24, 0, 0.03)", "distance_to_the_next_valence_band_of_its_spin_eV": 0.0, "distance_to_the_valence_top_of_the_other_spin_eV": 1.2}, "ground_state": {"method": "r²SCAN+U", "program": "dft", "energy_above_hull_meV_per_atom": 208, "magnetic_order": "ferromagnetic"}, "notes_on_the_results": {"notes": ["HSE06 puts the valence top near k = (0.4, 0, −0.1), so the holes' masses may differ from these.", "The gap of these bands, 0.67 eV, is well under HSE06's, 1.62, so their edges may be other states than the real ones, or have other shapes.", "The remaining notes are on the crystal's structure and ground state.", "The search of magnetic orders also led to another form, with space group Cc and 16.08 Å³ per atom, which is 5 meV per atom lower, and which the energy above the hull doesn't count.", "The ground state's moments on plutonium are the spins alone, without the orbital moments that spin–orbit coupling brings. The real moments on plutonium, and their order, may be quite different, or they may vanish."], "on_the_method": {"known_error": "We have no test on magnets or on bands as narrow as its electrons' and holes', whose masses depend strongly on the functional and the U, and whose real carriers often hop as small polarons."}}, "run_times": {"this_property": ["r²SCAN+U single point with band energies, 6 runs (16 atoms, 192 k-points, spin-polarised): from 45 s (bands at 92 k-points) to 2.7 min (bands at 295 k-points) on 16 vCPUs, summing to 11 min.", "BoltzTraP2, band interpolation and Boltzmann transport (16 atoms, 9 bands, 427 irreducible k-points): 9 s on 4 vCPUs (AMD EPYC).", "Together these used 3.0 vCPU-hours."]}}